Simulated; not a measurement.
{"formula": "Zr3Pt4", "space_group": "R-3", "property": "surface energy and work function", "of": {"face": "(1 4 -5 0)", "termination": "Pt, with Zr at 0.10 Å beneath it as cut"}, "method": {"name": "r²SCAN on a slab", "program": "dft", "known_error": "In our r²SCAN tests, work functions were 0.2 eV too low on average and up to 0.7 (37 faces of 16 crystals), and five elements' mean surface energies within 21% of measurement; compounds' are untested."}, "notes": ["The surface stress is rough: in our test on one face of a metal, it went from 0.8 to 1.9 N/m with the mesh and the thickness.", "The slab is bare and stoichiometric. A learned potential (PET-OMat) chose its cut and starting positions, from which r²SCAN relaxed it. A reconstruction may have been missed, and no other thickness was tried.", "The values leave out spin–orbit coupling."], "structure": {"cell": {"a": 12.606, "c": 5.548}, "sites": [["Zr", "18f", 0.0432, 0.2158, 0.2274], ["Pt", "3a", 0, 0, 0], ["Pt", "3b", 0, 0, 0.5], ["Pt", "18f", 0.0539, 0.2703, 0.711]], "relaxed_in": "r²SCAN", "starting_structure": "a calculated one from the Materials Cloud three-dimensional crystals database, as copied in the data set Massive Atomic Diversity", "slab": {"atoms": 70, "thickness_A": 11.9, "surface_cell": {"a": 5.55, "b": 19.34, "gamma": 84.5}}}, "values": {"surface_energy_J_per_m2": 1.59, "work_function_eV": 4.06, "tensile_surface_stress_averaged_over_directions_N_per_m": 3.2, "outer_atoms_move_out_from_slab_middle_A": {"Pt": -0.25}}, "ground_state": {"method": "r²SCAN", "program": "dft", "energy_above_hull_meV_per_atom": 34, "magnetic_order": "none"}, "notes_on_the_results": {"notes": ["The cut breaks 26.2 Zr–Pt (2.71 to 3.09 Å), 9.4 Pt–Pt (2.82 to 3.34 Å) and 9.4 Zr–Zr (3.26 to 3.65 Å) bonds per nm², for the two new faces together."]}, "run_times": {"this_property": ["The learned potential PET-OMat, first guess at the structure, which DFT may not use (14 atoms): 7 s on 4 vCPUs (AMD EPYC).", "The learned potential PET-OMat, screening and relaxations of candidate slabs, 3 runs (at most 112 atoms): from 56 s (1 face) to 5.6 min (13 faces) on 16 vCPUs, summing to 8.3 min.", "r²SCAN relaxation in a fixed cell, 6 runs (cell with vacuum): from 82 s (28 atoms, 35 k-points, 6 steps) to 3.8 min (70 atoms, 14 k-points, 9 steps) on 16 vCPUs (AMD EPYC), summing to 16 min.", "r²SCAN single point, 11 runs: from 48 s (14 atoms, 840 k-points) to 3.8 min (84 atoms, 35 k-points, cell with vacuum) on 16 vCPUs (AMD EPYC), summing to 20 min.", "Together these used 12 vCPU-hours.", "These runs were for 6 cuts of its faces together."]}}